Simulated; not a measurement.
{"series": "The ions of IrOBrₙ, in the gas", "what_changes": "the number of Br ligands, n", "about": "These values are gathered from the members' own records, and the series may have further members that aren't given here. A pair of members is compared in the methods that have both. The methods disagree on it if two put it in opposite orders, each by more than any stated margin, and it's otherwise too close to tell if one is within that margin. Signs are counted likewise. A percentage is null where the mean size is within the margin. Agreement between methods doesn't show that they're right.", "quantities": [{"quantity": "the vertical ionisation energy, in eV", "methods_and_checks": ["Single points in PySCF, in a triple-zeta basis with diffuse functions (quadruple zeta for CCSD(T)), on ωB97X-D3(BJ) structures, with a shared spin–orbit shift and, unless the value is vertical, zero-point energy. A member may never have been made. The check that follows covers only the members that are marked as within it. On 24 measured vertical ionisation energies of transition metals' compounds (d⁰ and d¹⁰ halides and oxides, metallocenes and two carbonyls), ωB97M-V is off by a mean of 0.22 eV (2.3%), which passes the limit of 5% that was set beforehand, as do its trends."], "members": [{"member": "IrO", "note": "The methods disagree on the spin of IrO: the doublet is lower in r²SCAN-D4, by up to 0.04 eV. The relaxed IrO is taken as the quartet in every method.", "ωB97M-V": 9.37, "PBE0-D3(BJ)": 9.28, "r²SCAN-D4": 9.15, "B2GP-PLYP-D3(BJ)": 9.45, "CCSD(T)": 9.28}, {"member": "IrOBr", "note": "In the reference determinant of CCSD(T), IrOBr⁺ at the neutral's structure is a mixture of spins (⟨S²⟩ is 0.92, against 0.75 for a pure doublet), which makes CCSD(T) less sure. In the reference determinant of CCSD(T), IrOBr is a mixture of spins (⟨S²⟩ is 0.41, against 0.00 for a pure singlet), which makes CCSD(T) less sure.", "ωB97M-V": 9.92, "PBE0-D3(BJ)": 9.77, "r²SCAN-D4": 9.73, "B2GP-PLYP-D3(BJ)": 9.76, "CCSD(T)": 9.86}, {"member": "IrOBr2", "note": "ωB97M-V is 0.43 eV from CCSD(T) for this value, so the main value is unsure. In the reference determinant of B2GP-PLYP-D3(BJ), IrOBr2⁺ at the neutral's structure is a mixture of spins (⟨S²⟩ is 0.27, against 0.00 for a pure singlet), which makes B2GP-PLYP-D3(BJ) less sure.", "ωB97M-V": 9.66, "PBE0-D3(BJ)": 9.43, "r²SCAN-D4": 9.11, "B2GP-PLYP-D3(BJ)": 9.05, "CCSD(T)": 9.24}, {"member": "IrOBr3", "note": "In the reference determinant of B2GP-PLYP-D3(BJ), IrOBr3⁺ at the neutral's structure is a mixture of spins (⟨S²⟩ is 1.01, against 0.75 for a pure doublet), which makes B2GP-PLYP-D3(BJ) less sure.", "ωB97M-V": 9.79, "PBE0-D3(BJ)": 9.44, "r²SCAN-D4": 9.13, "B2GP-PLYP-D3(BJ)": 9.56, "CCSD(T)": 9.56}, {"member": "IrOBr4", "note": "In ωB97M-V, IrOBr4⁺ at the neutral's structure is a mixture of spins (⟨S²⟩ is 0.64, against 0.00 for a pure singlet), and no energy is corrected for that. The run of IrOBr4⁺ at the neutral's structure with spin–orbit coupling didn't converge in its own spin, so its values lack that shift.", "ωB97M-V": 9.94, "PBE0-D3(BJ)": 9.61, "r²SCAN-D4": 9.37, "B2GP-PLYP-D3(BJ)": 9.88, "CCSD(T)": 9.72}], "agreement": {"margin": 0.05, "all methods": {"on_each_member's_sign": {"agree": 5, "disagree": 0}, "on_each_pair's_order": {"agree": 6, "disagree": 2, "too_close_to_tell": 2}}, "PBE0-D3(BJ) against ωB97M-V": {"on_each_member's_sign": {"agree": 5, "disagree": 0}, "on_each_pair's_order": {"agree": 8, "disagree": 0, "too_close_to_tell": 2}, "mean_difference": -0.23, "mean_absolute_difference_as_percent_of_the_mean_size": 2.4, "mean_absolute_difference_in_changes_between_members_as_percent_of_their_mean_size": 50.0}, "r²SCAN-D4 against ωB97M-V": {"on_each_member's_sign": {"agree": 5, "disagree": 0}, "on_each_pair's_order": {"agree": 6, "disagree": 0, "too_close_to_tell": 4}, "mean_difference": -0.438, "mean_absolute_difference_as_percent_of_the_mean_size": 4.5, "mean_absolute_difference_in_changes_between_members_as_percent_of_their_mean_size": 92.1}, "B2GP-PLYP-D3(BJ) against ωB97M-V": {"on_each_member's_sign": {"agree": 5, "disagree": 0}, "on_each_pair's_order": {"agree": 8, "disagree": 1, "too_close_to_tell": 1}, "mean_difference": -0.196, "mean_absolute_difference_as_percent_of_the_mean_size": 2.3, "mean_absolute_difference_in_changes_between_members_as_percent_of_their_mean_size": 110.7}, "CCSD(T) against ωB97M-V": {"on_each_member's_sign": {"agree": 5, "disagree": 0}, "on_each_pair's_order": {"agree": 8, "disagree": 0, "too_close_to_tell": 2}, "mean_difference": -0.204, "mean_absolute_difference_as_percent_of_the_mean_size": 2.1, "mean_absolute_difference_in_changes_between_members_as_percent_of_their_mean_size": 61.4}}}, {"quantity": "the adiabatic ionisation energy, in eV", "methods_and_checks": ["Single points in PySCF, in a triple-zeta basis with diffuse functions (quadruple zeta for CCSD(T)), on ωB97X-D3(BJ) structures, with a shared spin–orbit shift and, unless the value is vertical, zero-point energy. A member may never have been made. Each ion has the lowest form that any start reached. Other isomers weren't searched for, and may lie lower. The check that follows covers only the members that are marked as within it. On 23 measured adiabatic ionisation energies of transition metals' compounds (small oxides, carbonyls, Cp compounds and three monofluorides), ωB97M-V is off by a mean of 0.22 eV (2.9%), which passes the limit of 5% that was set beforehand, as do its trends."], "members": [{"member": "IrO", "note": "The methods disagree on the spin of IrO: the doublet is lower in r²SCAN-D4, by up to 0.04 eV. The relaxed IrO is taken as the quartet in every method.", "ωB97M-V": 9.36, "PBE0-D3(BJ)": 9.28, "r²SCAN-D4": 9.14, "B2GP-PLYP-D3(BJ)": 9.46, "CCSD(T)": 9.27}, {"member": "IrOBr", "note": "In B2GP-PLYP-D3(BJ) the adiabatic ionisation energy is above the vertical one, by up to 0.16 eV in electronic energy, which a method's own lowest structures and states couldn't give. These are single points on ωB97X-D3(BJ)'s, so at least one of the two values is poor there. In the reference determinant of CCSD(T), IrOBr is a mixture of spins (⟨S²⟩ is 0.41, against 0.00 for a pure singlet), which makes CCSD(T) less sure. Its own record has more doubts.", "ωB97M-V": 9.82, "PBE0-D3(BJ)": 9.68, "r²SCAN-D4": 9.63, "B2GP-PLYP-D3(BJ)": 9.92, "CCSD(T)": 9.86}, {"member": "IrOBr2", "ωB97M-V": 9.49, "PBE0-D3(BJ)": 9.29, "r²SCAN-D4": 9.07, "B2GP-PLYP-D3(BJ)": 9.04, "CCSD(T)": 9.2}, {"member": "IrOBr3", "note": "In the reference determinant of B2GP-PLYP-D3(BJ), IrOBr3⁺ is a mixture of spins (⟨S²⟩ is 0.92, against 0.75 for a pure doublet), which makes B2GP-PLYP-D3(BJ) less sure.", "ωB97M-V": 9.67, "PBE0-D3(BJ)": 9.37, "r²SCAN-D4": 9.11, "B2GP-PLYP-D3(BJ)": 9.58, "CCSD(T)": 9.54}, {"member": "IrOBr4", "note": "IrOBr4⁺ has 1 stretched or broken Ir–Br bond (3.76 Å) and 1 new Br–Br contact at a bonding distance (2.27 Å). So this value isn't comparable with an intact ion's.", "ωB97M-V": 9.17, "PBE0-D3(BJ)": 9.24, "r²SCAN-D4": 9.41, "B2GP-PLYP-D3(BJ)": 9.11, "CCSD(T)": 9.15}], "agreement": {"margin": 0.05, "all methods": {"on_each_member's_sign": {"agree": 5, "disagree": 0}, "on_each_pair's_order": {"agree": 4, "disagree": 4, "too_close_to_tell": 2}}, "PBE0-D3(BJ) against ωB97M-V": {"on_each_member's_sign": {"agree": 5, "disagree": 0}, "on_each_pair's_order": {"agree": 7, "disagree": 0, "too_close_to_tell": 3}, "mean_difference": -0.13, "mean_absolute_difference_as_percent_of_the_mean_size": 1.7, "mean_absolute_difference_in_changes_between_members_as_percent_of_their_mean_size": 53.4}, "r²SCAN-D4 against ωB97M-V": {"on_each_member's_sign": {"agree": 5, "disagree": 0}, "on_each_pair's_order": {"agree": 4, "disagree": 4, "too_close_to_tell": 2}, "mean_difference": -0.23, "mean_absolute_difference_as_percent_of_the_mean_size": 3.4, "mean_absolute_difference_in_changes_between_members_as_percent_of_their_mean_size": 113.7}, "B2GP-PLYP-D3(BJ) against ωB97M-V": {"on_each_member's_sign": {"agree": 5, "disagree": 0}, "on_each_pair's_order": {"agree": 8, "disagree": 2}, "mean_difference": -0.08, "mean_absolute_difference_as_percent_of_the_mean_size": 1.7, "mean_absolute_difference_in_changes_between_members_as_percent_of_their_mean_size": 80.1}, "CCSD(T) against ωB97M-V": {"on_each_member's_sign": {"agree": 5, "disagree": 0}, "on_each_pair's_order": {"agree": 8, "disagree": 1, "too_close_to_tell": 1}, "mean_difference": -0.098, "mean_absolute_difference_as_percent_of_the_mean_size": 1.2, "mean_absolute_difference_in_changes_between_members_as_percent_of_their_mean_size": 47.8}}}, {"quantity": "the adiabatic electron affinity, in eV", "methods_and_checks": ["Single points in PySCF, in a triple-zeta basis with diffuse functions (quadruple zeta for CCSD(T)), on ωB97X-D3(BJ) structures, with a shared spin–orbit shift and, unless the value is vertical, zero-point energy. A member may never have been made. Each ion has the lowest form that any start reached. Other isomers weren't searched for, and may lie lower. The check that follows covers only the members that are marked as within it. On 36 measured adiabatic electron affinities of transition metals' compounds (mostly oxides and carbonyls, with only two halides), ωB97M-V is off by a mean of 0.20 eV (9.8%), which passes the limit of 12% that was set beforehand, as do its trends."], "members": [{"member": "IrO", "note": "The methods disagree on the spin of IrO: the doublet is lower in r²SCAN-D4, by up to 0.04 eV. The relaxed IrO is taken as the quartet in every method. The spin–orbit shift, which is only rough for a transition metal's ions, is 0.25 eV for this value.", "ωB97M-V": 1.89, "PBE0-D3(BJ)": 1.97, "r²SCAN-D4": 2.22, "B2GP-PLYP-D3(BJ)": 2.02, "CCSD(T)": 2.19}, {"member": "IrOBr", "note": "In the reference determinant of CCSD(T), IrOBr is a mixture of spins (⟨S²⟩ is 0.41, against 0.00 for a pure singlet), which makes CCSD(T) less sure. The quartet of IrOBr⁻ lies too close to its doublet to be sure of its spin. Its own record has more doubts.", "ωB97M-V": 2.73, "PBE0-D3(BJ)": 2.68, "r²SCAN-D4": 2.61, "B2GP-PLYP-D3(BJ)": 2.42, "CCSD(T)": 2.64}, {"member": "IrOBr2", "ωB97M-V": 2.95, "PBE0-D3(BJ)": 2.79, "r²SCAN-D4": 2.68, "B2GP-PLYP-D3(BJ)": 2.72, "CCSD(T)": 2.84}, {"member": "IrOBr3", "note": "In the reference determinant of CCSD(T), IrOBr3⁻ is a mixture of spins (⟨S²⟩ is 0.90, against 0.75 for a pure doublet), which makes CCSD(T) and B2GP-PLYP-D3(BJ) less sure.", "ωB97M-V": 3.69, "PBE0-D3(BJ)": 3.47, "r²SCAN-D4": 3.35, "B2GP-PLYP-D3(BJ)": 3.13, "CCSD(T)": 3.5}, {"member": "IrOBr4", "ωB97M-V": 4.61, "PBE0-D3(BJ)": 4.36, "r²SCAN-D4": 4.16, "B2GP-PLYP-D3(BJ)": 4.34, "CCSD(T)": 4.39}], "agreement": {"margin": 0.05, "all methods": {"on_each_member's_sign": {"agree": 5, "disagree": 0}, "on_each_pair's_order": {"agree": 10, "disagree": 0}}, "PBE0-D3(BJ) against ωB97M-V": {"on_each_member's_sign": {"agree": 5, "disagree": 0}, "on_each_pair's_order": {"agree": 10, "disagree": 0}, "mean_difference": -0.12, "mean_absolute_difference_as_percent_of_the_mean_size": 4.8, "mean_absolute_difference_in_changes_between_members_as_percent_of_their_mean_size": 13.0}, "r²SCAN-D4 against ωB97M-V": {"on_each_member's_sign": {"agree": 5, "disagree": 0}, "on_each_pair's_order": {"agree": 10, "disagree": 0}, "mean_difference": -0.17, "mean_absolute_difference_as_percent_of_the_mean_size": 9.5, "mean_absolute_difference_in_changes_between_members_as_percent_of_their_mean_size": 27.8}, "B2GP-PLYP-D3(BJ) against ωB97M-V": {"on_each_member's_sign": {"agree": 5, "disagree": 0}, "on_each_pair's_order": {"agree": 10, "disagree": 0}, "mean_difference": -0.248, "mean_absolute_difference_as_percent_of_the_mean_size": 9.5, "mean_absolute_difference_in_changes_between_members_as_percent_of_their_mean_size": 22.8}, "CCSD(T) against ωB97M-V": {"on_each_member's_sign": {"agree": 5, "disagree": 0}, "on_each_pair's_order": {"agree": 10, "disagree": 0}, "mean_difference": -0.062, "mean_absolute_difference_as_percent_of_the_mean_size": 5.7, "mean_absolute_difference_in_changes_between_members_as_percent_of_their_mean_size": 17.8}}}, {"quantity": "the peak of the total cross section for ionisation by electrons, in Å²", "methods_and_checks": ["The binary-encounter-Bethe (BEB) model, on PySCF's Hartree–Fock orbitals with its threshold moved to DFT's ionisation energy, or on G₀W₀'s levels from ωB97X-D3(BJ). Both have core potentials beyond Ne. On 1 measured peak cross section of a transition metal's compound, BEB on Hartree–Fock's levels is off by 0.30 Å² (2.0%), but that is too few to judge."], "members": [{"member": "IrO", "note": "The methods disagree on the spin of IrO: the doublet is lower in r²SCAN-D4, by up to 0.04 eV. The relaxed IrO is taken as the quartet in every method.", "BEB on Hartree–Fock's levels": 7.46, "BEB on G₀W₀'s levels": 8.83}, {"member": "IrOBr", "note": "In the reference determinant of CCSD(T), IrOBr is a mixture of spins (⟨S²⟩ is 0.41, against 0.00 for a pure singlet), which makes CCSD(T) less sure.", "BEB on Hartree–Fock's levels": 9.78, "BEB on G₀W₀'s levels": 11.4}, {"member": "IrOBr2", "BEB on Hartree–Fock's levels": 13.0, "BEB on G₀W₀'s levels": 15.4}, {"member": "IrOBr3", "BEB on Hartree–Fock's levels": 16.7, "BEB on G₀W₀'s levels": 19.4}, {"member": "IrOBr4", "BEB on Hartree–Fock's levels": 20.3, "BEB on G₀W₀'s levels": 23.9}], "agreement": {"BEB on G₀W₀'s levels against BEB on Hartree–Fock's levels": {"on_each_member's_sign": {"agree": 5, "disagree": 0}, "on_each_pair's_order": {"agree": 10, "disagree": 0}, "mean_difference": 2.34, "mean_absolute_difference_as_percent_of_the_mean_size": 17.4, "mean_absolute_difference_in_changes_between_members_as_percent_of_their_mean_size": 17.0}}}, {"quantity": "the mean static electronic polarisability, in Å³", "methods_and_checks": ["ωB97M-V without its VV10 term, in PySCF, with all electrons in x2c-TZVPPall and diffuse functions. The polarisability is the electronic part alone, from the dipole in small static fields. The check that follows covers only the members that are marked as within it. On 16 measured polarisabilities (of hydrides, halides, three metallocenes and OsO4), ωB97M-V is off by a mean of 0.31 Å³ (3.6%), which passes the limit of 6% that was set beforehand, as do its trends."], "members": [{"member": "IrO", "note": "The methods disagree on the spin of IrO: the doublet is lower in r²SCAN-D4, by up to 0.04 eV. The relaxed IrO is taken as the quartet in every method.", "ωB97M-V": 6.28}, {"member": "IrOBr", "note": "In the reference determinant of CCSD(T), IrOBr is a mixture of spins (⟨S²⟩ is 0.41, against 0.00 for a pure singlet), which makes CCSD(T) less sure.", "ωB97M-V": 9.47}, {"member": "IrOBr2", "ωB97M-V": 12.8}, {"member": "IrOBr3", "ωB97M-V": 16.3}, {"member": "IrOBr4", "ωB97M-V": 20.9}]}]}